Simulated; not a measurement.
{"formula": "Hf(CN2)2", "space_group": "Pbcn", "property": "lattice thermal conductivity", "of": {"temperature_K": 600}, "method": {"name": "the phonons' Boltzmann equation with three-phonon, four-phonon and isotope scattering, and wave-like tunnelling between branches, on forces from r²SCAN", "program": "The DFT code, phono3py 4.13 and FourPhonon 1.3, with our own scripts for the force constants", "known_error": "In our tests near 300 K, some in PBEsol, crystals that were too anharmonic for this method or had imaginary modes came out at 0.3 to 4 times the measured value."}, "notes": ["The crystal is taken as perfectly ordered, and any mixing of its elements on one kind of site, as in a solid solution, would usually lower the conductivity, and greatly if their masses differ widely.", "An element's sites are numbered in the order in which the structure lists them.", "Wavevectors q are in the reciprocal axes of the conventional cell.", "The values leave out spin–orbit coupling.", "The remaining notes are on the crystal's structure and ground state.", "The gap in r²SCAN is typically 20 to 30% too narrow, by our tests."], "caution": "Some of these results are doubtful; see the notes after them.", "values": {"conductivity_W_per_m_K": null}, "structure": {"cell": {"a": 9.234, "b": 8.236, "c": 5.945}, "sites": [["Hf", "4c", 0, 0.1135, 0.25], ["C", "8d", 0.2353, 0.1449, 0.6118], ["N", "8d", 0.1208, 0.0744, 0.5607], ["N", "8d", 0.1546, 0.2872, 0.1579]], "relaxed_in": "r²SCAN", "starting_structure": "a calculated one from the Open Quantum Materials Database"}, "ground_state": {"method": "r²SCAN", "program": "dft", "energy_above_hull_meV_per_atom": 25, "magnetic_order": "none"}, "notes_on_the_results": {"notes": ["The conductivity isn't settled, since the calculation gives its phonons a mean width of 11.1% of their frequencies, which is too wide for the method, whose limit is 8%. That width may be the method's error, since the crystal has stiff bonds, with phonons up to 2309 cm⁻¹, and where such bonds swing, as in a molecular ion, this method can overstate four-phonon scattering. Without four-phonon scattering, whose calculated rates are unsure once they are so high, the mean width would be 3.5%. The fitted force constants give no imaginary phonon.", "The solution itself came to 1.02 W/(m K), as a mean over directions. That and the figures below may be far off, and count as no values. In our tests, crystals that were too anharmonic mostly came out at 0.4 to 0.9 times their measured conductivities, but CuI at 4 times. The force constants were fitted to the forces in 50 randomly displaced supercells, with Born charges found by perturbation theory with r²SCAN.", "By direction, the solution came to 1.55 W/(m K) along a, 0.80 along b and 0.71 along c.", "The heat capacity is 2.08 MJ/(m³ K). In displacements as large as classical thermal motion's, the cubic forces are 21% of the harmonic ones. The strongest bonds set that figure, which says little of a loosely held atom. Over all the modes, most of which carry little heat, the phonons' widths are on average 11.1% of their frequencies, and would be 3.5% without four-phonon scattering. Four-phonon collisions make 56% of the scattering of those that carry the heat.", "Half of the heat is carried by phonons below 52 cm⁻¹, and nine tenths below 233, in a spectrum that reaches 2309 and whose widest gap runs from 1411 to 2096. Half is carried by free paths of over 3.7 nm, in modes that hold 1.4% of the heat capacity. Half is carried by phonons that are faster than 2.2 km/s, and half by those that live longer than 1.3 ps. These medians follow whichever modes still carry the heat, so more scattering can raise them. Those figures are of the mean over directions. In the worst one, half of the heat is carried by modes that hold 0.79% of the heat capacity, and the carriers' velocities have a median component that way of 1.5 km/s, and their lifetimes a median of 1.9 ps. In the best, those are 0.82%, 2.2 km/s and 1.1 ps.", "By frequency, in steps of 50 cm⁻¹ from zero, the shares of the heat are 48, 25, 9, 5, 3, 1, 1 and 3%, with 5% above 400. By branch, counted from the lowest at each wavevector, the first 6 carry 20, 24, 15, 10, 3 and 1%, and the other 78 together 27%.", "These are the 8 modes with the largest shares of the heat on this mesh of 225 wavevectors, each with its number of equivalent wavevectors, its frequency, speed and lifetime, and their joint share: branch 2 at q = (0, 0, 1/9), ×2, 18 cm⁻¹, 2.9 km/s, 17 ps, 3.3%; branch 3 at q = (0, 0, 1/9), ×2, 25 cm⁻¹, 3.7 km/s, 7.9 ps, 2.7%; branch 2 at q = (0, 1/5, 0), ×2, 31 cm⁻¹, 3.5 km/s, 5.3 ps, 2.2%; branch 1 at q = (1/5, 0, 0), ×2, 21 cm⁻¹, 2.7 km/s, 8.9 ps, 1.9%; branch 3 at q = (1/5, 0, 0), ×2, 55 cm⁻¹, 5.8 km/s, 1.9 ps, 1.9%; branch 3 at q = (0, 1/5, 0), ×2, 36 cm⁻¹, 4.2 km/s, 3.1 ps, 1.9%; branch 2 at q = (1/5, 1/5, 1/9), ×8, 30 cm⁻¹, 2.3 km/s, 3.6 ps, 1.8%; branch 2 at q = (1/5, 0, 1/9), ×4, 29 cm⁻¹, 3.6 km/s, 2.8 ps, 1.8%. The modes nearest Γ also stand for the longer waves that the mesh misses, so their shares, and those of the lowest frequencies, depend on the mesh. The four-phonon rates are sampled at random, so the lifetime and share of a mode that is scattered mostly that way can be far off.", "It would be 83% higher without four-phonon scattering, the same with one isotope of each element, and the same by relaxation times, which treat every collision as resisting the flow. Tunnelling between modes gives 50% of it, or 0.51 W/(m K), which is left out of the shares of the heat above. Our own correction for the longest sound waves, which phono3py's mesh samples poorly, gives 6% of the conductivity. In grains of 100 nm, whose walls scatter every phonon, it is 0.98 W/(m K), or 96% as much. Of the heat in those grains, tunnelling aside, half is carried below 54 cm⁻¹ and nine tenths below 247, and the lowest three branches carry 56%. With the bulk crystal's tunnelling, the conductivity within such a grain is 1.51 W/(m K) along a, 0.77 along b and 0.66 along c. Tunnelling isn't calculated again for the mean values without four-phonon scattering, with one isotope of each element and in grains, but is held at 0.51 W/(m K).", "By the fitted force constants, the lowest optical mode at Γ is 61 cm⁻¹, moving the atoms mostly along c, with 74% of its kinetic energy on Hf and 23% on N (14% on N1); and the lowest mode of the waves that double the cell, at q = (1/2, 1/2, 0), is 27 cm⁻¹, with 76% of its kinetic energy on Hf and 18% on N (10% on N1). Under 40 cm⁻¹ the fit can be off by tens of cm⁻¹, and can hide a weak instability.", "At 600 K its phonons are strongly damped. Heat then also shifts their frequencies, which is left out, and can change the value by a third or more. The widths and the four-phonon share may be too high, and the conductivity too low, since the crystal has stiff bonds, with phonons up to 2309 cm⁻¹, and where such bonds swing, as in a molecular ion, this method can overstate four-phonon scattering.", "A separate calculation of its harmonic spectrum, by frozen waves, found no imaginary mode at its own wavevectors."]}, "run_times": {"this_property": ["Drawing of randomly displaced supercells: 3 s on 4 vCPUs (AMD EPYC).", "r²SCAN single point, 50 runs: from 10 s (112 atoms, 2 k-points) to 52 s (140 atoms, 6 k-points) on 16 vCPUs (AMD EPYC), summing to 18 min.", "r²SCAN single point, 4 runs (84 atoms, 2 k-points): 17 to 18 s each on 4 vCPUs (AMD EPYC), summing to 70 s.", "r²SCAN DFPT permittivity and Born charges with their ground state (28 atoms, 24 k-points, further k-points of its own for the field's response): 27 s on 16 vCPUs (AMD EPYC).", "phono3py and FourPhonon, phonon Boltzmann transport with three-phonon scattering and randomly sampled four-phonon processes, after a fit of force constants to given forces (28 atoms, 225 three-phonon q-points): 4.5 min on 16 vCPUs (AMD EPYC).", "Together these used 6.3 vCPU-hours."]}}